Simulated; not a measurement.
{"formula": "Mn7SiO12", "space_group": "I4_1/acd", "property": "the elastic constants, and the bulk, shear and Young's moduli", "method": {"name": "small strains, starting from the crystal as relaxed in r²SCAN+rVV10", "program": "our DFT code", "run_in": "r²SCAN+rVV10", "as_run": ["Our DFT code strained the relaxed crystal, in r²SCAN+rVV10."], "in_general": "The cell is strained slightly along each independent direction, its atoms are relaxed, and the elastic constants are read from the stresses, in the ground state's own method and magnetic order. The moduli are Hill's means for a dense polycrystal at 0 K. They say how a perfect crystal gives at first, and nothing of when it yields or breaks. Our DFT code, VASP or ABINIT gives the forces and stresses, and our own scripts fit the constants to them. Outside our DFT code they also relax the atoms, and they correct VASP's stress for its cutoff."}, "notes": ["Our DFT code strained the relaxed crystal, in r²SCAN+rVV10."], "structure": {"origin_choice": 2, "cell": {"a": 9.42, "c": 18.643}, "sites": [["Mn", "8b", 0, 0.25, 0.125], ["Mn", "16c", 0, 0, 0], ["Mn", "16e", 0.0358, 0, 0.25], ["Mn", "16f", 0.2315, 0.4815, 0.125], ["Si", "8a", 0, 0.25, 0.375], ["O", "32g", 0.078, 0.1336, 0.9253], ["O", "32g", 0.1022, 0.1026, 0.6947], ["O", "32g", 0.1448, 0.0717, 0.057]], "relaxed_in": "r²SCAN+rVV10", "starting_structure": "a measured one from the Crystallography Open Database"}, "values": {"bulk_modulus_in_GPa": 194, "shear_modulus_in_GPa": 71, "Young's_modulus_in_GPa": 191}, "notes_on_the_results": {"notes": ["Elastic constants in GPa (atoms relaxed under strains of about 1%, x along a and y in the plane of a and b): C₁₁ = 284, C₁₂ = 139, C₁₃ = 145, C₃₃ = 321, C₄₄ = 79.6, C₆₆ = 50.2.", "A polycrystal, by Hill's mean: bulk modulus 194 GPa, shear modulus 71.4 GPa, Young's modulus 191 GPa, Poisson's ratio 0.34."]}, "run_times": {"this_calculation": ["Our DFT code, r²SCAN+rVV10 relaxation in a fixed cell for the elastic constants, 5 runs (80 atoms, 5×5×5 k-mesh, spin-polarised): from 10 min (2 steps) to 58 min (8 steps) on 16 vCPUs, summing to 3.4 h."]}}